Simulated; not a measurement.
{"formula": "Fe3P", "space_group": "I-4", "property": "the elastic constants, and the bulk, shear and Young's moduli", "method": {"name": "small strains, starting from the crystal as relaxed in PBEsol", "program": "our DFT code", "run_in": "PBEsol", "as_run": ["Our DFT code strained the relaxed crystal, in PBEsol."], "in_general": "The cell is strained slightly along each independent direction, its atoms are relaxed, and the elastic constants are read from the stresses, in the ground state's own method and magnetic order. The moduli are Hill's means for a dense polycrystal at 0 K. They say how a perfect crystal gives at first, and nothing of when it yields or breaks. Our DFT code, VASP or ABINIT gives the forces and stresses, and our own scripts fit the constants to them. Outside our DFT code they also relax the atoms, and they correct VASP's stress for its cutoff."}, "notes": ["Our DFT code strained the relaxed crystal, in PBEsol."], "values": {"bulk_modulus_in_GPa": 210, "shear_modulus_in_GPa": 91, "Young's_modulus_in_GPa": 238}, "structure": {"cell": {"a": 8.896, "c": 4.313}, "sites": [["Fe", "8g", 0.0306, 0.1381, 0.2378], ["Fe", "8g", 0.0779, 0.6062, 0.0175], ["Fe", "8g", 0.1714, 0.7206, 0.4935], ["P", "8g", 0.0442, 0.2095, 0.7422]], "relaxed_in": "PBEsol", "starting_structure": "a calculated one from the Materials Project"}, "notes_on_the_results": {"notes": ["Elastic constants in GPa (atoms relaxed under strains of about 2%, x along a and y in the plane of a and b): C₁₁ = 294, C₁₂ = 172, C₁₃ = 153, C₃₃ = 356, C₄₄ = 102, C₆₆ = 108, C₁₆ = 13.5.", "A polycrystal, by Hill's mean: bulk modulus 210 GPa, shear modulus 90.9 GPa, Young's modulus 238 GPa, Poisson's ratio 0.31."]}, "run_times": {"this_calculation": ["Our DFT code, PBEsol relaxation in a fixed cell for the elastic constants, 5 runs (16 atoms, 11×11×11 k-mesh, spin-polarised): from 3.6 min (3 steps) to 48 min (5 steps) on 16 vCPUs, summing to 2.0 h."]}}